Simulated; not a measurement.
{"formula": "La2Au3Ge", "space_group": "Pmm2", "property": "optical response and colour of a metal", "method": {"name": "r²SCAN", "program": "dft", "known_error": "In our tests on 21 metals, its reflectance near 633 nm missed the measured one by 4 percentage points in the median, but by 19 to 28 in copper, TiN and AuAl₂, and in an earlier test by 38 in VN."}, "notes": ["The spectrum is that of independent particles, without local fields or spin–orbit coupling. The free electrons' damping isn't calculated, but taken as 0.1 eV. The transitions between bands are smeared by 0.1 eV, and their lifetimes, which would smooth peaks and dips, are left out.", "A reflectance is a flat surface's at normal incidence, and the colour is that of its mirror reflection in daylight. They and ε are means over polarisations. The film is free-standing and has that mean ε, and the sunlight is AM1.5G. The sphere is far smaller than the wavelength, and a value for a range is a mean over photon energy.", "r²SCAN puts the filled d bands of Au too high, so any transitions from them begin too low, in a true metal by some tenths of an eV. r²SCAN misplaces the f levels of La, so the transitions from or to them are unreliable.", "The lowest plasmon is taken as the first energy at which ε₁ rises through zero with an ε₂ under 2, or under 5 if that zero is sharp. The strongest peak of energy loss can lie far higher. Over 8 eV ε₁ often grazes zero, so the plasmon can be many eV wide, and another zero could have counted. Its energy hasn't been tested against measurement."], "values": {"unscreened_plasma_energy_of_free_electrons_eV": 3.6, "least_unscreened_plasma_energy_over_polarisations_eV": 2.96, "polarisation_of_plasmon_and_onset": "along a", "lowest_plasmon_eV": 12.46, "interband_onset_eV": null, "reflectance_percent": {"450 nm": 42, "550 nm": 46, "633 nm": 50, "650 nm": 52}, "permittivity_at_633_nm": {"ε1": -2.5, "ε2": 14}, "interband_ε2": {"0.5 eV": 58, "0.75 eV": 37, "1 eV": 30, "1.25 eV": 23, "1.5 eV": 20, "2 eV": 14, "3 eV": 9.0, "5 eV": 7.7}, "plasmonic_quality_−ε1/ε2_at_633_nm": 0.17, "colour_CIELAB": {"L*": 74, "a*": 1, "b*": 4, "C*": 5}, "sunlight_absorbed_by_an_opaque_piece_percent": 45, "daylight_through_a_10_nm_film_percent": 34, "width_of_hyperbolic_range_eV": 0.0, "absorption_of_a_small_sphere_in_water_um2_per_um3": {"400 to 700 nm": 21, "700 to 1350 nm": 7.3}, "mean_interband_ε2_from_800_to_2500_nm": 31}, "structure": {"cell": {"a": 3.845, "b": 4.551, "c": 8.231}, "sites": [["La", "1a", 0, 0, 0], ["La", "1b", 0, 0.5, 0.4985], ["Au", "1c", 0.5, 0, 0.3399], ["Au", "1c", 0.5, 0, 0.6765], ["Au", "1d", 0.5, 0.5, 0.1505], ["Ge", "1d", 0.5, 0.5, 0.8294]], "relaxed_in": "r²SCAN", "starting_structure": "a calculated one from the Alexandria database"}, "ground_state": {"method": "r²SCAN", "program": "dft", "energy_above_hull_meV_per_atom": 30, "magnetic_order": "none"}, "notes_on_the_results": {"notes": ["The free electrons' plasma energy is 3.60 eV (4.4 along a, 3.3 along b and 3.0 along c). The plasmon is given for light polarised along a, where the crystal conducts best. That polarisation's ε₁ first rises through zero at 2.03 eV, but with an ε₂ of 6.9 that is too damped to count as a plasmon. The lowest zero that is sharp, or has little loss, is the plasmon at 12.46 eV.", "Up to 8 eV, the mean ε₂ of the transitions between bands has a local peak of 10 at 4.0 eV. For light polarised along a, the ε₂ of the transitions between bands is already over 1 at 0.3 eV, the lowest energy that is looked at, so no onset is given. A clear window, in which it stays under 1 just above the plasmon, is looked for only where the plasmon lies under 5 eV.", "At 633 nm, by axis, ε is −1.1 + 7.1i along a, −5.1 + 20i along b and −1.4 + 16i along c. Depending on the polarisation, it reflects 40% along a, 59% along b and 52% along c, a contrast of 19 points.", "The absorption of a small sphere of it in water has no strong, clear peak between 0.5 and 5 eV, but rises to 62 μm² per μm³ by 5 eV. The sphere's plasmon needs ε₁ near −3.5 and a small ε₂.", "From 2.03 eV to 3.46 eV, ε₁ is negative for one polarisation and positive for another, and that is the widest of several such stretches. But to count as hyperbolic it has to be larger in size than ε₂ in both, and no such range is 0.05 eV wide. Within that stretch it comes nearest at 2.60 eV, where ε is 2.7 + 8.3i along a, −3.6 + 12i along b and −0.04 + 12i along c.", "The remaining notes are on the crystal's structure and ground state.", "Another structure of this formula, one from Alexandria in space group Fmmm, lies 12 meV per atom below the crystal."]}, "run_times": {"this_property": ["r²SCAN single point with independent-particle optics (6 atoms, 432 k-points, 216-point k-mesh for the optics, 113 bands, k·p interpolation between the k-points): 1.7 min on 4 vCPUs (AMD EPYC)."]}}